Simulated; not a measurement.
{"formula": "CePu2N4", "space_group": "Fd-3m", "property": "effective masses", "method": {"name": "r²SCAN without spin–orbit coupling or phonons, as the bare bands' conductivity masses, averaged over each edge's carriers at 300 K", "program": "The DFT code and BoltzTraP2 26.3.1", "known_error": "We have no test on magnets or on f bands, whose masses depend strongly on the functional."}, "notes": ["The distance to the next band is the least at one k-point, among the states within 0.1 eV of the edge.", "The masses are averaged over magnetic domains.", "The moments are held in their order, which a real crystal may have lost at 300 K. Another order, even of nearly the same energy, can halve or double a heavy mass.", "In reality an actinide's 5f bands are much changed by spin–orbit coupling and by correlation, which are left out, so the figures for any edge that is made of them are only a rough guide.", "The remaining notes are on the crystal's structure and ground state.", "A partly filled 5f shell has several states in r²SCAN, and a calculation can end in one that is up to 0.1 eV per atom above the lowest, with another gap and another ranking of the magnetic orders.", "r²SCAN puts the filled 5f levels of plutonium too high and the empty ones too low, so the real gap may be much wider than r²SCAN's.", "The ground state's two gaps alone don't show whether spin–orbit coupling has inverted the bands.", "r²SCAN can choose the wrong magnetic order, or give one to a crystal that really has none."], "caution": "Some of these results are doubtful; see the notes after them.", "structure": {"origin_choice": 2, "cell": {"a": 9.751}, "sites": [["Ce", "8a", 0.125, 0.125, 0.125], ["Pu", "16d", 0.5, 0.5, 0.5], ["N", "32e", 0.2612, 0.2612, 0.2612]], "relaxed_in": "r²SCAN", "starting_structure": "a calculated one from the Alexandria database"}, "values": {"electron_mass_mₑ": 1.6, "electron_density_of_states_mass_mₑ": 1.1, "effective_density_of_conduction_states_at_300_K_per_cm3": 2.8e+19, "distance_to_the_next_conduction_band_of_its_spin_eV": 0.11, "hole_mass_mₑ": 1.7, "hole_density_of_states_mass_mₑ": 2.3, "effective_density_of_valence_states_at_300_K_per_cm3": 8.9e+19, "distance_to_the_next_valence_band_of_its_spin_eV": 0.05}, "ground_state": {"method": "r²SCAN", "program": "dft", "energy_above_hull_meV_per_atom": 46, "magnetic_order": "antiferromagnetic"}, "notes_on_the_results": {"notes": ["Spin–orbit coupling, which is left out, takes much of r²SCAN's gap, so the real masses may be far from these, and even several times lighter.", "The gap of these bands, 0.15 eV, is well under HSE06's, 1.04, so their edges may be other states than the real ones, or have other shapes.", "The conduction band may be cerium's 4f, which r²SCAN misplaces.", "The magnetic cell is twice as large as the crystal's primitive cell. That folds the bands, so the next band can be the same one, brought from another wavevector.", "The remaining notes are on the crystal's structure and ground state.", "The ground state's moments on plutonium are the spins alone, without the orbital moments that spin–orbit coupling brings. The real moments on plutonium, and their order, may be quite different, or they may vanish.", "Against the structure on which the magnetic orders were first compared, the lowest one's relaxation shifts atoms by up to 0.06 Å."]}, "run_times": {"this_property": ["r²SCAN single point with band energies, 8 runs (28 atoms, 96 k-points, spin-polarised): from 90 s (bands at 20 k-points) to 10 min (bands at 160 k-points) on 16 vCPUs, summing to 47 min.", "BoltzTraP2, band interpolation and Boltzmann transport (28 atoms, 52 bands, 219 irreducible k-points): 16 s on 4 vCPUs (AMD EPYC).", "Together these used 12 vCPU-hours."]}}